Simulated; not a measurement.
{"formula": "La6MnGe2S14", "space_group": "P3", "property": "infrared spectrum", "method": {"name": "r²SCAN, from the harmonic vibrations at Γ and the Born charges, with those charges from Berry phases, and with the electronic permittivity in PBEsol+U (U = 3.9 eV on Mn)", "program": "dft", "known_error": "In our tests of r²SCAN on 200 measured infrared and Raman lines of 41 crystals, half of the frequencies were within 1.6% and nine in ten within 7%, soft ones worst, but no intensity was compared with a measurement; none of those tests was on a magnet."}, "notes": ["By symmetry, the optical modes are 22A + 22E, seen in both Raman and infrared spectra.", "Only a few kinds of bond are examined in naming a mode's motion, so it may also stretch others.", "The magnetic order has less symmetry than the atoms, and the modes are averaged over its domains, so any splitting that it causes is left out.", "The lines are at their harmonic, transverse frequencies. Stability away from Γ wasn't calculated. Intensities are areas, averaged over directions and for a mole of the formula as it's written. A relative one has the largest as 100. Brackets give the direction of the field that is absorbed. Only the main shares of the kinetic energy are given.", "The remaining notes are on the crystal's structure and ground state.", "r²SCAN can choose the wrong magnetic order, or give one to a crystal that really has none."], "caution": "The crystal's structure or ground state is in some doubt; see the notes after the results.", "structure": {"cell": {"a": 10.392, "c": 5.843}, "sites": [["La", "3d", 0.1245, 0.3567, 0], ["La", "3d", 0.3563, 0.2307, 0.5061], ["Mn", "1a", 0, 0, 0.2395], ["Ge", "1b", "1/3", "2/3", 0.5827], ["Ge", "1c", "2/3", "1/3", 0.0909], ["S", "1b", "1/3", "2/3", 0.2103], ["S", "1c", "2/3", "1/3", 0.7178], ["S", "3d", 0.0864, 0.2436, 0.4753], ["S", "3d", 0.1089, 0.5883, 0.732], ["S", "3d", 0.2435, 0.1595, 0], ["S", "3d", 0.5216, 0.1084, 0.2381]], "relaxed_in": "r²SCAN", "starting_structure": "a guess, made by putting other elements into another crystal's structure, and relaxing or resizing it with learned potentials"}, "values": {"infrared_active_lines": 44, "strongest_line_cm-1": 249, "its_intensity_km_per_mol": 2367, "total_intensity_km_per_mol": 10947, "highest_polar_longitudinal_frequency_cm-1": 435, "lines": [{"frequency_cm-1": 53, "symmetry": "A (∥ c)", "relative_intensity": 2, "raman_active": true, "kinetic_energy": "La 84%, S 15%"}, {"frequency_cm-1": 73, "symmetry": "E (⊥ c)", "relative_intensity": 0, "raman_active": true, "kinetic_energy": "La 75%, S 16%"}, {"frequency_cm-1": 79, "symmetry": "E (⊥ c)", "relative_intensity": 0, "raman_active": true, "kinetic_energy": "La 74%, S 16%"}, {"frequency_cm-1": 80, "symmetry": "A (∥ c)", "relative_intensity": 0, "raman_active": true, "kinetic_energy": "La 49%, Mn 36%"}, {"frequency_cm-1": 86, "symmetry": "A (∥ c)", "relative_intensity": 0, "raman_active": true, "kinetic_energy": "La 61%, S 18%"}, {"frequency_cm-1": 86, "symmetry": "E (⊥ c)", "relative_intensity": 0, "raman_active": true, "kinetic_energy": "La 89%"}, {"frequency_cm-1": 99, "symmetry": "E (⊥ c)", "relative_intensity": 1, "raman_active": true, "kinetic_energy": "La 66%, Mn 16%"}, {"frequency_cm-1": 101, "symmetry": "A (∥ c)", "relative_intensity": 1, "raman_active": true, "kinetic_energy": "La 60%, Mn 18%, S 18%"}, {"frequency_cm-1": 106, "symmetry": "E (⊥ c)", "relative_intensity": 0, "raman_active": true, "kinetic_energy": "La 78%"}, {"frequency_cm-1": 115, "symmetry": "E (⊥ c)", "relative_intensity": 15, "raman_active": true, "kinetic_energy": "Ge 33%, S 31%, La 29%"}, {"frequency_cm-1": 119, "symmetry": "A (∥ c)", "relative_intensity": 0, "raman_active": true, "kinetic_energy": "S 42%, La 33%, Ge 24%"}, {"frequency_cm-1": 121, "symmetry": "E (⊥ c)", "relative_intensity": 0, "raman_active": true, "kinetic_energy": "La 38%, Ge 31%, S 31%"}, {"frequency_cm-1": 131, "symmetry": "A (∥ c)", "relative_intensity": 26, "raman_active": true, "kinetic_energy": "La 62%, S 24%"}, {"frequency_cm-1": 143, "symmetry": "E (⊥ c)", "relative_intensity": 29, "raman_active": true, "kinetic_energy": "S 62%, La 19%, Mn 18%"}, {"frequency_cm-1": 144, "symmetry": "A (∥ c)", "relative_intensity": 3, "raman_active": true, "kinetic_energy": "La 43%, S 32%, Ge 23%"}, {"frequency_cm-1": 149, "symmetry": "A (∥ c)", "relative_intensity": 52, "raman_active": true, "kinetic_energy": "S 54%, La 23%, Mn 21%"}, {"frequency_cm-1": 154, "symmetry": "E (⊥ c)", "relative_intensity": 4, "raman_active": true, "kinetic_energy": "S 76%, La 16%"}, {"frequency_cm-1": 158, "symmetry": "A (∥ c)", "relative_intensity": 6, "raman_active": true, "kinetic_energy": "La 82%, S 16%"}, {"frequency_cm-1": 164, "symmetry": "E (⊥ c)", "relative_intensity": 4, "raman_active": true, "kinetic_energy": "S 86%"}, {"frequency_cm-1": 171, "symmetry": "E (⊥ c)", "relative_intensity": 1, "raman_active": true, "kinetic_energy": "S 88%"}, {"frequency_cm-1": 174, "symmetry": "E (⊥ c)", "relative_intensity": 42, "raman_active": true, "kinetic_energy": "S 79%"}, {"frequency_cm-1": 183, "symmetry": "E (⊥ c)", "relative_intensity": 11, "raman_active": true, "kinetic_energy": "S 69%, Mn 19%"}, {"frequency_cm-1": 189, "symmetry": "A (∥ c)", "relative_intensity": 0, "raman_active": true, "kinetic_energy": "S 87%", "motion": "turns GeS₄ groups"}, {"frequency_cm-1": 194, "symmetry": "A (∥ c)", "relative_intensity": 0, "raman_active": true, "kinetic_energy": "S 86%"}, {"frequency_cm-1": 196, "symmetry": "A (∥ c)", "relative_intensity": 2, "raman_active": true, "kinetic_energy": "S 87%"}, {"frequency_cm-1": 205, "symmetry": "E (⊥ c)", "relative_intensity": 6, "raman_active": true, "kinetic_energy": "S 93%", "motion": "bends GeS₄ groups"}, {"frequency_cm-1": 207, "symmetry": "A (∥ c)", "relative_intensity": 0, "raman_active": true, "kinetic_energy": "S 89%"}, {"frequency_cm-1": 207, "symmetry": "E (⊥ c)", "relative_intensity": 0, "raman_active": true, "kinetic_energy": "S 92%", "motion": "bends GeS₄ groups"}, {"frequency_cm-1": 218, "symmetry": "E (⊥ c)", "relative_intensity": 44, "raman_active": true, "kinetic_energy": "S 93%"}, {"frequency_cm-1": 227, "symmetry": "A (∥ c)", "relative_intensity": 12, "raman_active": true, "kinetic_energy": "S 88%"}, {"frequency_cm-1": 246, "symmetry": "A (∥ c)", "relative_intensity": 9, "raman_active": true, "kinetic_energy": "S 92%"}, {"frequency_cm-1": 247, "symmetry": "A (∥ c)", "relative_intensity": 0, "raman_active": true, "kinetic_energy": "S 88%"}, {"frequency_cm-1": 249, "symmetry": "E (⊥ c)", "relative_intensity": 100, "raman_active": true, "kinetic_energy": "S 90%"}, {"frequency_cm-1": 257, "symmetry": "A (∥ c)", "relative_intensity": 9, "raman_active": true, "kinetic_energy": "S 92%"}, {"frequency_cm-1": 258, "symmetry": "E (⊥ c)", "relative_intensity": 1, "raman_active": true, "kinetic_energy": "S 94%", "motion": "bends GeS₄ groups"}, {"frequency_cm-1": 269, "symmetry": "A (∥ c)", "relative_intensity": 0, "raman_active": true, "kinetic_energy": "S 92%"}, {"frequency_cm-1": 284, "symmetry": "E (⊥ c)", "relative_intensity": 0, "raman_active": true, "kinetic_energy": "S 96%"}, {"frequency_cm-1": 295, "symmetry": "E (⊥ c)", "relative_intensity": 10, "raman_active": true, "kinetic_energy": "S 95%"}, {"frequency_cm-1": 363, "symmetry": "A (∥ c)", "relative_intensity": 0, "raman_active": true, "kinetic_energy": "S 98%", "motion": "stretches Ge–S symmetrically"}, {"frequency_cm-1": 364, "symmetry": "A (∥ c)", "relative_intensity": 0, "raman_active": true, "kinetic_energy": "S 99%", "motion": "stretches Ge–S symmetrically"}, {"frequency_cm-1": 370, "symmetry": "E (⊥ c)", "relative_intensity": 45, "raman_active": true, "kinetic_energy": "S 70%, Ge 30%", "motion": "stretches Ge–S antisymmetrically"}, {"frequency_cm-1": 384, "symmetry": "E (⊥ c)", "relative_intensity": 0, "raman_active": true, "kinetic_energy": "S 68%, Ge 31%", "motion": "stretches Ge–S antisymmetrically"}, {"frequency_cm-1": 423, "symmetry": "A (∥ c)", "relative_intensity": 17, "raman_active": true, "kinetic_energy": "S 72%, Ge 28%", "motion": "stretches Ge–S antisymmetrically"}, {"frequency_cm-1": 426, "symmetry": "A (∥ c)", "relative_intensity": 7, "raman_active": true, "kinetic_energy": "S 71%, Ge 29%", "motion": "stretches Ge–S antisymmetrically"}]}, "ground_state": {"method": "r²SCAN", "program": "dft", "energy_above_hull_meV_per_atom": 0, "magnetic_order": "antiferromagnetic"}, "notes_on_the_results": {"notes": ["HSE06 gave no electronic permittivity. The electrons settled in another magnetic state. So PBEsol stood in for HSE06, with a U of 3.9 eV on Mn. In our tests PBEsol+U's value was 8 to 34% above HSE06's in seven magnets, and 81% in one with a narrow gap, so it doesn't compare well with another crystal's in HSE06.", "The Born charges, as means over directions and each element's atoms, are 4.21 for La, 2.21 for Mn, 2.93 for Ge and −2.38 for S. A line's dipole needn't follow from the mean Born charges, since their principal values run from 3.42 to 5.16 for La and from −3.25 to −1.61 for S.", "The remaining notes are on the crystal's structure and ground state.", "Without a U, the gap in r²SCAN of a compound with moments on an open d shell can be several times too narrow."]}, "run_times": {"this_property": ["r²SCAN finite-difference Γ-point phonons with their ground state (46 atoms, 3×3×3 k-mesh, spin-polarised): 4.3 h on 16 vCPUs (AMD EPYC).", "r²SCAN single point with Berry-phase polarisation, 139 runs (46 atoms, 3×3×3 k-mesh, spin-polarised): 57 s to 2.2 min each on 16 vCPUs (AMD EPYC), summing to 3.3 h.", "HSE06 single point (46 atoms, 8 k-points, spin-polarised): 3.4 min on 16 vCPUs (AMD EPYC).", "HSE06 DFPT permittivity and Born charges with their ground state (46 atoms, 8 k-points, spin-polarised): 9.3 h on 32 vCPUs (AMD EPYC).", "PBEsol+U single point, 2 runs (46 atoms, spin-polarised): 32 s (12 k-points) and 1.8 min (48 k-points) on 16 vCPUs (AMD EPYC).", "PBEsol+U single point with band energies, 3 runs (46 atoms, 48 k-points, spin-polarised): from 2.2 min (bands at 15 k-points) to 4.8 min (bands at 69 k-points) on 16 vCPUs (AMD EPYC), summing to 11 min.", "PBEsol+U DFPT permittivity and Born charges with their ground state (46 atoms, 3×3×3 k-mesh, further k-points of its own for the field's response, spin-polarised): 10 min on 16 vCPUs (AMD EPYC).", "Together these used 427 vCPU-hours."]}}